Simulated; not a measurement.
{"formula": "Sc3TaRh4", "space_group": "P4/mmm", "property": "relaxed structure and formation energy", "method": {"name": "r²SCAN", "program": "dft", "known_error": "On alloys and other crystals with few anions or none in our tests, it missed measured formation enthalpies by 0.05 eV per atom and volumes by 1.5% on average. Its competing phases and elements may have used any of our builds. Put on one zero, their energies agreed within 0.13 meV per atom in nine of ten, but about one magnetic run in fifty ended in another state."}, "notes": ["A learned potential took the relaxation's first steps, and DFT finished it. No distortion of lower symmetry was looked for, except any that an order of spins or orbitals brings, so the crystal may be unstable against one.", "The values with spin–orbit coupling rest on a further run, with no atom moved. All the others leave it out.", "The hull is built from a list of measured and predicted phases of these elements, in the same method. Most of those were relaxed by a learned potential and then loosely by DFT, which in a few left the potential's cell as it was.", "In our tests the cohesive energies of 22 transition metals missed by 0.4 eV per atom on average, and a compound carries its elements' errors in proportion.", "The states at the Fermi level are averaged over about 0.1 eV.", "A label such as Sc1 counts that element's sites, in the structure's order.", "The formation energy is relative to hcp Sc (ferromagnetic in r²SCAN, unlike the real metal; the moments lower that metal by about 40 meV per Sc atom), bcc Ta and fcc Rh.", "Our list of phases has no other structure of this formula, so none was compared."], "values": {"formation_energy_eV_per_atom": -0.879, "energy_above_hull_meV_per_atom": 58, "cohesive_energy_eV_per_atom": 6.1, "band_gap_eV": 0.0, "states_at_fermi_level_per_eV_per_atom": 0.58, "unenhanced_sommerfeld_coefficient_mJ_per_K2_per_mol_of_atoms": 1.36, "density_g_per_cm3": 9.19, "volume_Å3_per_atom": 16.43, "magnetic_order": "none", "formation_energy_with_spin_orbit_eV_per_atom": -0.879, "band_gap_with_spin_orbit_eV": 0.0, "states_at_fermi_level_with_spin_orbit_per_eV_per_atom": 0.58, "dimensions_of_bonding": 3, "is_polar": false, "nearest_neighbours_Å": {"Ta–Rh": 2.73, "Sc–Rh": 2.76}, "neighbours": {"Sc1": "8 Rh at 2.78 Å and 6 Sc (4 at 3.13 and 2 at 3.33 Å)", "Sc2": "8 Rh (4 at 2.76 and 4 at 2.85 Å), 5 Sc (4 at 3.13 and 1 at 3.33 Å) and 1 Ta at 3.38 Å", "Ta": "8 Rh at 2.73 Å, 4 Ta at 3.13 Å and 2 Sc at 3.38 Å", "Rh1": "8 Sc (4 at 2.76 and 4 at 2.78 Å) and 4 Rh at 3.13 Å", "Rh2": "4 Ta at 2.73 Å, 4 Sc at 2.85 Å and 5 Rh (4 at 3.13 and 1 at 3.18 Å)"}, "lowest_mixture_of_other_formulas": [{"formula": "ScRh", "space_group": "Pm-3m", "share_of_atoms": 0.75, "formation_energy_eV_per_atom": -1.075, "structure_is_from": "the Materials Project"}, {"formula": "TaRh2", "space_group": "I4_1/amd", "share_of_atoms": 0.15, "formation_energy_eV_per_atom": -0.633, "structure_is_from": "our own calculations"}, {"formula": "Ta3Rh", "space_group": "Pm-3n", "share_of_atoms": 0.1, "formation_energy_eV_per_atom": -0.364, "structure_is_by_analogy": true}], "energy_above_that_mixture_meV_per_atom": 58}, "structure": {"cell": {"a": 3.131, "c": 13.412}, "sites": [["Sc", "1a", 0, 0, 0], ["Sc", "2g", 0, 0, 0.248], ["Ta", "1b", 0, 0, 0.5], ["Rh", "2h", 0.5, 0.5, 0.1256], ["Rh", "2h", 0.5, 0.5, 0.3814]], "relaxed_in": "r²SCAN", "before_relaxation": {"source": "a calculated one from the Alexandria database", "space_group": "P4/mmm", "cell": {"a": 3.165, "c": 13.326}, "sites": [["Sc", "1a", 0, 0, 0], ["Sc", "2g", 0, 0, 0.2494], ["Ta", "1b", 0, 0, 0.5], ["Rh", "2h", 0.5, 0.5, 0.1257], ["Rh", "2h", 0.5, 0.5, 0.3795]]}}, "notes_on_the_results": {"notes": ["No lower state came from starting with parallel or opposed spins."]}, "run_times": {"relaxation_and_ground_state": ["The learned potential PET-MAD, first guess at the structure, which DFT may not use (8 atoms): 12 s on 4 vCPUs (AMD EPYC).", "r²SCAN single point, 9 runs: from 7 s (8 atoms, 256 k-points, light settings) to 31 s (16 atoms, 128 k-points, spin-polarised, light settings) on 4 vCPUs (AMD EPYC), summing to 2.6 min.", "r²SCAN single point (16 atoms, 128 k-points, spin-polarised, light settings): 14 s on 16 vCPUs (AMD EPYC).", "r²SCAN relaxation (8 atoms, 288 k-points, 8 steps): 27 s on 4 vCPUs (AMD EPYC).", "r²SCAN single point with band energies (8 atoms, 324 k-points, bands at 175 k-points): 26 s on 4 vCPUs (AMD EPYC).", "r²SCAN single point with density of states (8 atoms, 243 k-points, 1,944-point k-mesh for the density of states): 26 s on 4 vCPUs (AMD EPYC).", "r²SCAN+SOC single point with density of states (8 atoms, 243 k-points, 1,944-point k-mesh for the density of states): 25 s on 16 vCPUs (AMD EPYC).", "Together these used 27 vCPU-minutes."]}}